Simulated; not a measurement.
{"formula": "Ca4Pt3Ge", "space_group": "Pmm2", "property": "optical response and colour of a metal", "method": {"name": "r²SCAN", "program": "dft", "known_error": "In our tests on 21 metals, its reflectance near 633 nm missed the measured one by 4 percentage points in the median, but by 19 to 28 in copper, TiN and AuAl₂, and in an earlier test by 38 in VN."}, "notes": ["The spectrum is that of independent particles, without local fields or spin–orbit coupling. The free electrons' damping isn't calculated, but taken as 0.1 eV. The transitions between bands are smeared by 0.1 eV, and their lifetimes, which would smooth peaks and dips, are left out.", "A reflectance is a flat surface's at normal incidence, and the colour is that of its mirror reflection in daylight. They and ε are means over polarisations. The film is free-standing and has that mean ε, and the sunlight is AM1.5G. The sphere is far smaller than the wavelength, and a value for a range is a mean over photon energy. The dip is the lowest clear local minimum from 390 to 750 nm, and its place is only rough.", "The lowest plasmon is taken as the first energy at which ε₁ rises through zero with an ε₂ under 2, or under 5 if that zero is sharp. The strongest peak of energy loss can lie far higher. Over 8 eV ε₁ often grazes zero, so the plasmon can be many eV wide, and another zero could have counted. Its energy hasn't been tested against measurement."], "structure": {"cell": {"a": 4.098, "b": 4.391, "c": 10.598}, "sites": [["Ca", "1a", 0, 0, 0], ["Ca", "1b", 0, 0.5, 0.2998], ["Ca", "1c", 0.5, 0, 0.509], ["Ca", "1d", 0.5, 0.5, 0.7805], ["Pt", "1a", 0, 0, 0.7252], ["Pt", "1b", 0, 0.5, 0.5705], ["Pt", "1c", 0.5, 0, 0.1994], ["Ge", "1d", 0.5, 0.5, 0.0934]], "relaxed_in": "r²SCAN", "starting_structure": "a calculated one from the Alexandria database"}, "values": {"unscreened_plasma_energy_of_free_electrons_eV": 3.26, "least_unscreened_plasma_energy_over_polarisations_eV": 1.54, "polarisation_of_plasmon_and_onset": "along b", "lowest_plasmon_eV": 11.22, "interband_onset_eV": null, "reflectance_percent": {"450 nm": 48, "550 nm": 45, "633 nm": 46, "650 nm": 44}, "permittivity_at_633_nm": {"ε1": 2.4, "ε2": 15}, "dip_in_reflectance": {"wavelength_nm": 690, "reflectance_percent": 42}, "interband_ε2": {"0.5 eV": 28, "0.75 eV": 23, "1 eV": 20, "1.25 eV": 17, "1.5 eV": 15, "2 eV": 14, "3 eV": 9.9, "5 eV": 5.7}, "colour_CIELAB": {"L*": 74, "a*": 1, "b*": -1, "C*": 2}, "sunlight_absorbed_by_an_opaque_piece_percent": 51, "daylight_through_a_10_nm_film_percent": 36, "width_of_hyperbolic_range_eV": 0.0, "absorption_of_a_small_sphere_in_water_um2_per_um3": {"400 to 700 nm": 18, "700 to 1350 nm": 8.1}, "mean_interband_ε2_from_800_to_2500_nm": 20}, "ground_state": {"method": "r²SCAN", "program": "dft", "energy_above_hull_meV_per_atom": 74, "magnetic_order": "none"}, "notes_on_the_results": {"notes": ["The free electrons' plasma energy is 3.26 eV (3.7 along a, 4.0 along b and 1.5 along c). The plasmon is given for light polarised along b, where the crystal conducts best. That polarisation's ε₁ first rises through zero at 7.42 eV, but with an ε₂ of 2.2 that is too damped to count as a plasmon. With such a loss a zero counts only if its width is under a fifth of its energy, and this one's width is 2.70 eV. The lowest zero that is sharp, or has little loss, is the plasmon at 11.22 eV.", "For light polarised along b, the ε₂ of the transitions between bands is already over 1 at 0.3 eV, the lowest energy that is looked at, so no onset is given. A clear window, in which it stays under 1 just above the plasmon, is looked for only where the plasmon lies under 5 eV.", "At 633 nm, by axis, ε is 6.0 + 8.6i along a, −8.2 + 22i along b and 9.4 + 14i along c. Depending on the polarisation, it reflects 33% along a, 63% along b and 42% along c, a contrast of 30 points.", "The absorption of a small sphere of it in water has no strong, clear peak between 0.5 and 5 eV, but rises to 73 μm² per μm³ by 5 eV. The sphere's plasmon needs ε₁ near −3.5 and a small ε₂.", "From 0.3 eV, the lowest energy that is looked at, to 3.59 eV, ε₁ is negative for one polarisation and positive for another, and that is the widest of several such stretches. But to count as hyperbolic it has to be larger in size than ε₂ in both, and no such range is 0.05 eV wide. Within that stretch it comes nearest at 0.46 eV, where ε is −61 + 26i along a, −46 + 66i along b and 19 + 22i along c."]}, "run_times": {"this_property": ["r²SCAN single point with independent-particle optics (8 atoms, 294 k-points, 147-point k-mesh for the optics, 144 bands, k·p interpolation between the k-points): 2.1 min on 4 vCPUs (AMD EPYC)."]}}